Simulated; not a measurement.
{"formula": "Sr5P8", "space_group": "C2/m", "property": "phonon spectrum", "method": {"name": "harmonic phonons by finite displacements in r²SCAN+rVV10", "program": "The DFT code for the forces and phonopy 4.13 for the interpolation, with our own scripts for the force constants and sums", "known_error": "In our tests of r²SCAN on insulators without moments, the highest optical frequency at Γ, without any longitudinal shift, was typically 1.3% from the measured one (91 crystals) and the entropy at 298 K 1.2% (62), with nine in ten within about 6 and 4%, but one soft polar mode was 30% too low."}, "notes": ["The force constants are from frozen waves at 6 distinct wavevectors, on a superlattice that is at least 14 Å across.", "The LO–TO splitting is from Born charges and ε∞ found by perturbation theory with r²SCAN.", "The optical frequencies at Γ are without the shift of the longitudinal modes.", "The sums over the modes are given whether or not the crystal survives to each temperature, and leave out anharmonicity and thermal expansion.", "An instability between the calculated wavevectors could be missed, as could a weak one to a uniform strain.", "The Debye temperature is that of a Debye spectrum with the same mean frequency, and can lie far from the usual one, which rests on the sound waves.", "The dispersion's lines are in the reciprocal axes of the conventional cell, and run from Γ up to the wave that doubles the primitive cell. A point with * is interpolated, which is least sure for the lowest branches, and can make a real mode imaginary. At ζ = 0 the longitudinal modes have their shift for that direction.", "Wavevectors q are in the reciprocal axes of the conventional cell. After ≡ comes the shortest equivalent one.", "The remaining notes are on the crystal's structure and ground state.", "The gap in r²SCAN+rVV10 is typically 20 to 30% too narrow, by our tests."], "values": {"has_imaginary_modes": false, "highest_frequency_cm-1": 474, "optical_frequencies_at_gamma_cm-1": [49, 89, 100, 102, 104, 105, 114, 116, 121, 129, 134, 144, 149, 150, 180, 181, 182, 203, 209, 221, 226, 232, 233, 236, 257, 259, 260, 270, 280, 320, 347, 399, 429, 432, 443, 444], "highest_longitudinal_frequency_at_gamma_cm-1": 474, "frequencies_at_zone_boundary_cm-1": {"q = (0, 0, 1/2)": [44, 65, 70, 74, 88, 97, 98, 99, 102, 113, 113, 116, 118, 132, 134, 146, 153, 171, 184, 187, 206, 206, 222, 225, 231, 237, 252, 257, 263, 264, 265, 300, 321, 359, 399, 430, 431, 443, 444], "q = (1, 0, 0) ≡ (0, 1, 0)": [45, 67, 70, 73, 84, 85, 91, 101, 102, 105, 120, 121, 129, 134, 137, 153, 158, 181, 184, 197, 205, 212, 223, 224, 226, 232, 241, 255, 256, 256, 271, 273, 323, 349, 400, 430, 454, 456, 461], "q = (1, 0, 1/2) ≡ (0, 1, 1/2)": [47, 72, 80, 82, 88, 91, 94, 96, 98, 105, 107, 126, 127, 135, 143, 148, 153, 161, 191, 195, 207, 213, 217, 225, 234, 236, 237, 250, 261, 262, 264, 286, 319, 350, 399, 445, 448, 451, 456], "q = (1/2, 1/2, 0)": [49, 68, 70, 78, 85, 95, 97, 98, 106, 114, 115, 118, 122, 134, 139, 151, 152, 168, 187, 196, 209, 214, 224, 225, 230, 232, 239, 255, 256, 258, 268, 278, 319, 351, 400, 437, 445, 450, 468], "q = (1/2, 1/2, 1/2)": [49, 71, 73, 77, 82, 83, 87, 95, 103, 103, 115, 124, 128, 132, 139, 150, 164, 175, 188, 195, 204, 214, 215, 228, 230, 231, 240, 250, 260, 263, 266, 281, 323, 347, 399, 435, 447, 459, 460]}, "dispersion_cm-1": {"(ζ, 0, 0)": {"ζ = 0": [0, 0, 0, 58, 89, 100, 104, 104, 105, 114, 117, 121, 129, 134, 144, 149, 159, 180, 181, 195, 203, 209, 224, 226, 232, 233, 236, 257, 259, 267, 270, 284, 320, 349, 399, 429, 432, 443, 471], "ζ = 1/2*": [50, 71, 73, 76, 86, 91, 95, 107, 107, 109, 112, 114, 124, 138, 138, 150, 155, 169, 187, 195, 207, 214, 224, 225, 229, 231, 239, 254, 257, 257, 270, 278, 319, 352, 400, 435, 447, 450, 468], "ζ = 1": [45, 67, 70, 73, 84, 85, 91, 101, 102, 105, 120, 121, 129, 134, 137, 153, 158, 181, 184, 197, 205, 212, 223, 224, 226, 232, 241, 255, 256, 256, 271, 273, 323, 349, 400, 430, 454, 456, 461]}, "(0, ζ, 0)": {"ζ = 0": [0, 0, 0, 49, 89, 100, 102, 105, 105, 114, 116, 121, 129, 134, 144, 150, 174, 180, 181, 182, 206, 209, 221, 226, 232, 233, 239, 259, 260, 266, 270, 280, 320, 347, 399, 429, 443, 444, 462], "ζ = 1/2*": [32, 44, 54, 70, 84, 88, 96, 101, 105, 108, 115, 117, 132, 136, 138, 153, 168, 180, 182, 190, 207, 208, 223, 226, 227, 233, 241, 257, 257, 258, 274, 276, 322, 348, 400, 429, 449, 450, 462], "ζ = 1": [45, 67, 70, 73, 84, 85, 91, 101, 102, 105, 120, 121, 129, 134, 137, 153, 158, 181, 184, 197, 205, 212, 223, 224, 226, 232, 241, 255, 256, 256, 271, 273, 323, 349, 400, 430, 454, 456, 461]}, "(0, 0, ζ)": {"ζ = 0": [0, 0, 0, 50, 89, 100, 104, 105, 105, 114, 117, 121, 129, 134, 145, 149, 150, 180, 181, 203, 206, 209, 221, 226, 232, 233, 236, 257, 259, 260, 270, 304, 320, 358, 399, 429, 432, 443, 444], "ζ = 1/4*": [35, 36, 54, 58, 86, 99, 100, 101, 107, 110, 111, 121, 129, 133, 140, 148, 151, 183, 183, 186, 204, 208, 221, 226, 232, 237, 249, 254, 261, 262, 268, 302, 321, 359, 399, 430, 431, 443, 444], "ζ = 1/2": [44, 65, 70, 74, 88, 97, 98, 99, 102, 113, 113, 116, 118, 132, 134, 146, 153, 171, 184, 187, 206, 206, 222, 225, 231, 237, 252, 257, 263, 264, 265, 300, 321, 359, 399, 430, 431, 443, 444]}}, "density_of_states": {"bin_width_cm-1": 25, "percent_of_modes": [0, 3, 5, 11, 13, 7, 6, 6, 8, 10, 10, 2, 3, 1, 1, 2, 0, 6, 4]}, "mean_frequency_cm-1": 207, "mean_frequency_by_element_cm-1": {"Sr": 115, "P": 265}, "debye_temperature_of_the_mean_frequency_K": 397, "widest_gap_cm-1": 40, "branch_groups": [{"branches": 32, "range_cm-1": [0, 304], "kinetic_energy_percent": {"P": 53, "Sr": 47}}, {"branches": 1, "range_cm-1": [318, 323], "kinetic_energy_percent": {"P": 99}}, {"branches": 1, "range_cm-1": [347, 359], "kinetic_energy_percent": {"P": 100}}, {"branches": 1, "range_cm-1": [399, 400], "kinetic_energy_percent": {"P": 100}}, {"branches": 4, "range_cm-1": [428, 474], "kinetic_energy_percent": {"P": 100}}], "zero_point_energy_meV_per_atom": 38.5, "vibrational_free_energy_meV_per_atom": {"50 K": 38, "100 K": 35, "200 K": 18, "298 K": -9, "600 K": -132, "1000 K": -355}, "vibrational_entropy_J_per_K_mol_atoms": {"50 K": 3.1, "100 K": 9.9, "200 K": 21.8, "298 K": 30.4, "600 K": 46.9, "1000 K": 59.4}, "isochoric_heat_capacity_J_per_K_mol_atoms": {"50 K": 6.2, "100 K": 13.6, "200 K": 20.3, "298 K": 22.5, "600 K": 24.3, "1000 K": 24.7}, "isochoric_specific_heat_at_298_K_J_per_g_K": 0.427, "mean_on_site_force_constant_N_per_m": {"Sr": 80, "P": 149}, "rms_displacement_along_one_axis_at_298_K_Å": {"Sr": 0.104, "P": 0.089}, "rms_displacement_along_one_axis_at_0_K_Å": {"Sr": 0.045, "P": 0.051}, "rms_displacement_by_axis_at_298_K_Å": {"Sr": {"a": 0.109, "b": 0.095, "c": 0.111}, "P": {"a": 0.087, "b": 0.088, "c": 0.091}}}, "structure": {"cell": {"a": 7.219, "b": 12.406, "c": 7.826, "beta": 108.19}, "sites": [["Sr", "2a", 0, 0, 0], ["Sr", "4g", 0, 0.3234, 0], ["Sr", "4h", 0, 0.1651, 0.5], ["P", "4i", 0.2891, 0, 0.7391], ["P", "4i", 0.4481, 0, 0.3393], ["P", "8j", 0.2245, 0.3527, 0.7352]], "relaxed_in": "r²SCAN+rVV10", "starting_structure": "a calculated one, made by putting other elements into a structure from the Materials Project or the Crystallography Open Database and relaxing it with the learned potential PET-OMat"}, "ground_state": {"method": "r²SCAN+rVV10", "program": "dft", "energy_above_hull_meV_per_atom": 5, "magnetic_order": "none"}, "notes_on_the_results": {"notes": ["The zone's boundary is listed only where a wave doubles the cell. The softest mode there has 98% of its kinetic energy on Sr. Sr moves furthest."]}, "run_times": {"this_property": ["r²SCAN+rVV10 single point, 106 runs: from 10 s (13 atoms, 96 k-points) to 38 s (26 atoms, 48 k-points) on 16 vCPUs, summing to 33 min.", "r²SCAN DFPT permittivity and Born charges with their ground state (13 atoms, 84 k-points, further k-points of its own for the field's response): 5 s on one H100 GPU.", "phonopy, phonon spectrum and thermal properties from given force constants (13 atoms): 3 s on 4 vCPUs (AMD EPYC).", "phonopy, phonon density of states from given force constants (13 atoms): 3 s on 4 vCPUs (AMD EPYC).", "phonopy, phonon dispersion from given force constants (13 atoms): 2 s on 4 vCPUs (AMD EPYC).", "Together these used 8.8 vCPU-hours and 5 s of an H100."]}}